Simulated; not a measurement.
{"formula": "Y2Hf2O5Se2", "space_group": "I4/mmm", "property": "Seebeck coefficient against doping and temperature", "of": {"carriers": "electrons"}, "method": {"name": "Boltzmann equation at a constant relaxation time, on r²SCAN's bands with spin–orbit coupling", "program": "The DFT code and BoltzTraP2 26.3.1", "known_error": "In our only tests with gaps over 1 eV in r²SCAN, on three oxides and TiCoSb, whose gaps reach 2.2 eV, it fell short of all 14 measured coefficients, typically by a third. Our checks add no k-points between the lines that a note describes, so a value can occasionally be off by several times what they show, above all where many bands cross near an edge, as in a supercell."}, "notes": ["Each mass is that of one parabolic band with as many electrons and the same conductivity or Seebeck coefficient.", "While one sign of carrier conducts, the coefficient depends on how the relaxation time changes with energy, and not on its length. The second set of values has scattering in proportion to the density of states, which in doped crystals missed measurements by more, nearly always falling short, and sometimes had the wrong sign.", "The highest power factor is sought among the dopings of 10¹⁷ to 10²¹ per cm³ that give the coefficient the carriers' own sign, and leave the Fermi level within 0.5 eV of the gap.", "Doping only moves the Fermi level in the static crystal's bands, which is crude at 10²¹ per cm³. Phonon drag and polarons are left out, and whether the crystal can be so doped or so heated isn't calculated.", "The remaining notes are on the crystal's structure and ground state.", "The gap in r²SCAN is typically 20 to 30% too narrow, by our tests.", "With spin–orbit coupling a gap in r²SCAN is usually too narrow, so it needn't be nearer the real one than the gap without."], "caution": "Some of these results are doubtful; see the notes after them.", "values": {"net_doping_per_cm3": [1e+18, 1e+19, 1e+20, 1e+21], "seebeck_coefficient_microvolt_per_K": {"300 K": [-558, -361, -178, -36], "600 K": [-640, -441, -246, -69], "900 K": [-680, -481, -284, -97]}, "seebeck_coefficient_with_scattering_by_density_of_states_microvolt_per_K": {"300 K": [-500, -305, -139, -31], "600 K": [-606, -409, -221, -60], "900 K": [-656, -458, -263, -81]}, "seebeck_coefficient_by_axis_microvolt_per_K": {"a": {"300 K": [-558, -361, -178, -36], "600 K": [-640, -441, -246, -69], "900 K": [-680, -481, -284, -96]}, "c": {"300 K": [-499, -307, -162, -38], "600 K": [-639, -442, -256, -65], "900 K": [-690, -492, -296, -103]}}, "conductivity_over_relaxation_time_1e18_per_ohm_m_s": {"300 K": [0.038, 0.38, 3.8, 35], "600 K": [0.037, 0.37, 3.7, 34], "900 K": [0.036, 0.36, 3.6, 33]}, "conductivity_over_relaxation_time_by_axis_1e18_per_ohm_m_s": {"a": {"300 K": [0.057, 0.57, 5.6, 52], "600 K": [0.055, 0.55, 5.5, 51], "900 K": [0.054, 0.54, 5.3, 50]}, "c": {"300 K": [0.0003, 0.0028, 0.021, 0.28], "600 K": [0.00023, 0.0023, 0.023, 0.25], "900 K": [0.00023, 0.0023, 0.023, 0.24]}}, "fermi_level_above_the_conduction_band_bottom_eV": {"300 K": [-0.1, -0.04, 0.04, 0.23], "600 K": [-0.26, -0.14, -0.01, 0.23], "900 K": [-0.43, -0.25, -0.06, 0.22]}, "conductivity_mass_in_electron_masses": {"300 K": [0.74, 0.74, 0.75, 0.81], "600 K": [0.76, 0.76, 0.77, 0.82], "900 K": [0.79, 0.79, 0.79, 0.85]}, "seebeck_mass_in_electron_masses": {"300 K": [1.6, 1.7, 1.7, 1.2], "600 K": [1.6, 1.5, 1.5, 1.2], "900 K": [1.4, 1.4, 1.4, 1.1]}, "highest_power_factor_over_relaxation_time_1e10_W_per_m_K2_s": {"300 K": 12, "600 K": 27, "900 K": 39}, "doping_at_that_power_factor_per_cm3": {"300 K": 2e+20, "600 K": 3e+20, "900 K": 4e+20}, "seebeck_coefficient_at_that_power_factor_microvolt_per_K": {"300 K": -142, "600 K": -161, "900 K": -168}, "gap_of_these_bands_eV": 2.46}, "structure": {"cell": {"a": 3.944, "c": 24.362}, "sites": [["Y", "4e", 0, 0, 0.3343], ["Hf", "4e", 0, 0, 0.0796], ["O", "2a", 0, 0, 0], ["O", "8g", 0, 0.5, 0.1031], ["Se", "4e", 0, 0, 0.2065]], "relaxed_in": "r²SCAN", "starting_structure": "a calculated one, made by putting other elements into a structure from the Materials Project or the Crystallography Open Database and relaxing it with the learned potential PET-OMat"}, "ground_state": {"method": "r²SCAN", "program": "dft", "energy_above_hull_meV_per_atom": 35, "magnetic_order": "none"}, "notes_on_the_results": {"notes": ["The bands have a gap of 2.46 eV, against a gap of 2.60 eV without spin–orbit coupling.", "The sums count the calculated bands' states within 1.2 eV of the band edges, with BoltzTraP2's limit on the Fermi function's argument (fd._FD_XMAX) set to 60. For the second set, our script finds the mean squared velocity at each energy in bins of 0.005 meV, on up to eight randomly shifted k-meshes.", "BoltzTraP2 interpolated the bands from 222 k-points that symmetry leaves distinct, and misses further points near the edges by about 1 meV. The crystal's lattice planes lie up to 12.2 Å apart, so each k-point near a band edge was put on a line of 16 across the zone, at right angles to those planes. As a check, the sums were repeated with lines of half as many, and with a Fourier series that is smoother from one line to the next, each time with other random shifts. That changes the given tables of Seebeck coefficients and conductivities by 2% or less, with a coefficient's size taken as at least 86 μV/K and at most 500.", "The values without an axis are for grains of all orientations side by side. It can conduct under 5% as well along c as it does at best, so the coefficient there is of little use."]}, "run_times": {"this_property": ["r²SCAN+SOC single point with band energies, 3 runs (11 atoms, 49 k-points): from 15 s (bands at 36 k-points) to 23 s (bands at 40 k-points) on 16 vCPUs (Intel Xeon), summing to 54 s.", "r²SCAN+SOC single point with band energies (11 atoms, 49 k-points, bands at 142 k-points): 2.2 min on 4 vCPUs (Intel Xeon).", "BoltzTraP2, band interpolation and Boltzmann transport, 3 runs (11 atoms, 9 bands): from 20 s to 27 s (both of those: 222 irreducible k-points) on 4 vCPUs (Intel Xeon), summing to 70 s.", "Together these used 28 vCPU-minutes."]}}